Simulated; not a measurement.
{"subject": "A step of wet etching: the B–O bond of B(OH)F–OSi(OH)₃, attacked in water by F⁻, with 3 further water molecules", "context": "The cluster is a free molecule that stands for one site of borosilicate glass, with no lattice to hold it. The etchant is met in ammonium fluoride and buffered HF. Clusters and etchants are crossed systematically, so this needn't be a workable etch, and one step's rate isn't a film's etch rate.", "cluster_smiles": "O[Si](O)(O)[O:2][B:1](O)F", "etchant_smiles": "[F-:3]", "numbered_atoms": "1 is the centre, 2 leaves it, and 3 or an atom like it attacks. Protons on N, O, S and halogens are free to move, so the names are of the starting forms.", "total_charge": -1, "method": {"search": "A learned potential (OrbMol-v2), with a correction for the solvent that we fitted to DFT, searched at random for the complexes, intermediates and saddles, with protons passing directly or by way of the other molecules. It kept only paths on which the named etchant breaks the named bond, though a water may bind the centre too, and which leave the cluster's other bonds whole. So an attack by another of the molecules, on another bond or on a capping group may be faster. Most of that search ran on a quicker network that we taught to copy the potential, which then refined the lowest. All structures are closed shells, so no path by way of radicals, or of the solid's own electrons and holes, was searched.", "structures_and_vibrations": "B3LYP-D4 in PySCF, in a C-PCM continuum of water with SMD's radii (but at least 2 Å for metals), then converged the lowest candidates, followed each saddle downhill to both its ends by relaxations in short steps, and gave the vibrations, by differences of its forces. Its basis is def2-SVP on H to F, and def2-TZVP on heavier atoms without the main groups' f functions, with diffuse functions on N, chalcogens and halogens. Every structure, vibration and energy here is from DFT or beyond. ", "energies": "Final energies are single points by PySCF, in the def2-TZVPD basis with density fitting, in SMD's continuum of water at 25 °C, with SMD18's radii for Br and I and at least 2 Å for each metal. Elements past Kr have def2's scalar-relativistic core potentials, and there is no other relativity, no spin–orbit coupling and no counterpoise correction. The second continuum is C-PCM, with 1.2 times the van der Waals radii (1.32 Å for H, and at least 2.4 Å for metals) and no surface tensions. The values in a vacuum are on the same structures. There most ions with two or more negative charges don't bind their last electrons, which only the basis holds in. CCSD(T) is a composite estimate of its basis limit in a vacuum, with ωB97M-V's solvation energy added: Hartree–Fock in quadruple zeta, MP2's correlation extrapolated from triple and quadruple zeta (both by PySCF), and Psi4's DLPNO-CCSD(T) less its local MP2 in triple zeta, with its normal cut-offs, but for a tight one on pairs and looser ones on triples. The bases are jun-cc-pV(n+d)Z for H, B to F and Al to Cl, cc-pwCVnZ for the d block, and aug-cc-pwCVnZ less its highest diffuse shell for the heavier p block, with core potentials from Cu on. The d block's outer cores and the heavier p block's d shells are correlated, and other cores are frozen. On 14 small reactions of ours, the local approximation was 0.014 eV (0.6% of their mean size) from canonical CCSD(T) on average, and at most 0.04 eV (3%), and bound every complex a little too weakly.", "charges_and_bond_orders": "Charges, Wiberg's bond orders (both in intrinsic atomic orbitals) and frontier levels are ωB97M-V's in SMD. Atoms are numbered by their lines in that point's own structure, and angles are in degrees.", "free_energies": "A free energy adds to each method's energy the zero-point and thermal terms of a rigid rotor and harmonic oscillator, with Grimme's free-rotor entropy for soft modes, at 1 mol/L. Each state is the lowest arrangement that was found for it, with no symmetry number or entropy of conformers, so values are for one bond. Changes of conformer and of hydrogen bonds, the moves of protons away from an intermediate's centre or within the reactants' and products' complexes, and a metal's uptake of water are all taken to be fast.", "barriers_and_rates": "The barrier is the largest rise in free energy along the path, from the separate reactants, their complex, or any intermediate that is reached before that rise's top. B3LYP-D4, with estimated thermal terms, judges which minima off the path are so reached. But where such a minimum seemed deep enough to raise the barrier, and its way in lay within about 30 kJ/mol of that top, ωB97M-V at 25 °C settles it for all methods. Every method's barrier is along the path that is lowest by ωB97M-V, which needn't be its own lowest. Rates are Eyring's, with no tunnelling or recrossing. The continuum is that of pure water at 25 °C at every temperature, which is a rough stand-in for a hot or concentrated bath, and its own entropy is counted in the energy. Bringing molecules together costs a gas's entropy here, so a barrier from the separate reactants probably grows too fast with temperature, by roughly 15 kJ/mol in 100 K, and these rates give no reliable activation energy."}, "known_errors": "These calculations missed their check against measurements, in every method. On 31 measured rates of molecules in water, ωB97M-V's barriers are 13 kJ/mol (17%) off on average, which is over a hundredfold in rate. It orders 49 of 53 clearly different pairs of molecules' rates rightly, but its differences are about as far off as the measured ones are large. Against 19 etch rates of Si, Ge and their compounds, each taken as one site's barrier, it's 27 kJ/mol (30%) off, and orders only 16 of 21 clear pairs rightly, so it doesn't predict selectivities. Its 22 activation energies are 30 kJ/mol (51%) too low on average. No molecule tested an oxidation, fluoride's attack on Si, or any bond of Si or Ge but Si–O, and nothing tested HfO₂, ZrO₂, a low-k film or any III–V compound but AlN. For four reactions of fluoroborates, ωB97M-V's barriers are 16 kJ/mol (17%) off on average. In our own tests, three new searches in place of the one, with an earlier and less thorough way of following them up, moved 102 barriers by 4 kJ/mol (6%) on average, 13 of them by over 10, and by at most 26. Converging and vibrating the structures again in a triple-zeta basis on every atom moved 21 smaller cases' barriers by 1.2 kJ/mol (1.4%) on average, and by at most 4. The forces leave out the grid's response. Adding it, on a finer grid, moved 34 structures' free energies by 0.3 kJ/mol on average (0.4% of a typical barrier), and by at most 3.", "separate_reactants": {"about": "The zero of every level is the cluster alone at 1 mol/L, and the etchant together with its waters at 1 mol/L, each in the continuum.", "cluster": {"centre": "B2", "centre's_charge": 1.08, "centre's_neighbours": [{"atoms": "B2–O4", "group": "O(Si), which leaves", "length_ang": 1.362, "bond_order": 0.97, "charge": -0.88, "hydrogen_bonds_accepted": 0}, {"atoms": "B2–O1", "group": "OH", "length_ang": 1.352, "bond_order": 1.04, "charge": -0.75, "hydrogen_bonds_accepted": 0, "angle_from_the_leaving_atom": 126}, {"atoms": "B2–F3", "group": "F", "length_ang": 1.349, "bond_order": 0.84, "charge": -0.45, "hydrogen_bonds_accepted": 0, "angle_from_the_leaving_atom": 117}], "highest_filled_eV": -11.726, "lowest_empty_eV": 0.464}, "etchant_with_its_waters": {"molecules": "F⁻ + 3 H₂O", "highest_filled_eV": -11.043, "imaginary_modes_counted_as_real_per_cm": ["44i"]}}, "mechanism": "associative: the centre takes a new group, and the bond breaks afterwards", "lowest_path_found": [{"point": "the reactants' complex", "molecules": "BSiH₄O₅F + F⁻ + 3 H₂O", "free_energy_at_25_C_kJ_per_mol": {"ωB97M-V": -5.9, "PBE0-D3(BJ)": -11.9, "r²SCAN-D4": -15.1, "LC-ωPBE-D3(BJ)": -3.3, "CCSD(T)": -3.4, "ωB97M-V in C-PCM": -11.5}, "energy_without_thermal_terms_by_ωB97M-V_kJ_per_mol": -71.7, "centre": "B6", "centre's_charge": 1.06, "centre's_neighbours": [{"atoms": "B6–O5", "group": "O(Si), which leaves", "length_ang": 1.355, "bond_order": 0.99, "charge": -0.88, "hydrogen_bonds_accepted": 0}, {"atoms": "B6–O7", "group": "OH", "length_ang": 1.345, "bond_order": 1.08, "charge": -0.77, "hydrogen_bonds_accepted": 0, "angle_from_the_leaving_atom": 128}, {"atoms": "B6–F8", "group": "F", "length_ang": 1.362, "bond_order": 0.81, "charge": -0.46, "hydrogen_bonds_accepted": 0, "angle_from_the_leaving_atom": 116}]}, {"point": "saddle 1", "what": "Between the two ends of its descents, B6–F9 forms.", "unstable_mode_per_cm": "74i", "that_mode_mostly_changes": ["B6–F9"], "free_energy_at_25_C_kJ_per_mol": {"ωB97M-V": 10.8, "PBE0-D3(BJ)": 12.5, "r²SCAN-D4": 2.4, "LC-ωPBE-D3(BJ)": 18.0, "CCSD(T)": 16.7, "ωB97M-V in C-PCM": 8.3}, "energy_without_thermal_terms_by_ωB97M-V_kJ_per_mol": -59.2, "centre": "B6", "centre's_charge": 1.02, "centre's_neighbours": [{"atoms": "B6–O5", "group": "O(Si), which leaves", "length_ang": 1.363, "bond_order": 0.96, "charge": -0.88, "hydrogen_bonds_accepted": 0}, {"atoms": "B6–O7", "group": "OH", "length_ang": 1.366, "bond_order": 1.0, "charge": -0.75, "hydrogen_bonds_accepted": 0, "angle_from_the_leaving_atom": 122}, {"atoms": "B6–F8", "group": "F", "length_ang": 1.36, "bond_order": 0.81, "charge": -0.46, "hydrogen_bonds_accepted": 0, "angle_from_the_leaving_atom": 120}, {"atoms": "B6–F9", "group": "F", "length_ang": 2.27, "bond_order": 0.15, "charge": -0.62, "hydrogen_bonds_accepted": 3, "angle_from_the_leaving_atom": 96}], "other_imaginary_modes_counted_as_real_per_cm": ["11i"]}, {"point": "intermediate 1", "what": "an adduct", "molecules": "BSiH₄O₅F₂⁻ + 3 H₂O", "free_energy_at_25_C_kJ_per_mol": {"ωB97M-V": -34.7, "PBE0-D3(BJ)": -31.4, "r²SCAN-D4": -37.0, "LC-ωPBE-D3(BJ)": -27.8, "CCSD(T)": -32.8, "ωB97M-V in C-PCM": -41.6}, "energy_without_thermal_terms_by_ωB97M-V_kJ_per_mol": -114.7, "centre": "B6", "centre's_charge": 0.99, "centre's_neighbours": [{"atoms": "B6–O5", "group": "O(Si), which leaves", "length_ang": 1.436, "bond_order": 0.81, "charge": -0.92, "hydrogen_bonds_accepted": 0}, {"atoms": "B6–O7", "group": "OH", "length_ang": 1.453, "bond_order": 0.8, "charge": -0.78, "hydrogen_bonds_accepted": 1, "angle_from_the_leaving_atom": 111}, {"atoms": "B6–F8", "group": "F", "length_ang": 1.431, "bond_order": 0.7, "charge": -0.53, "hydrogen_bonds_accepted": 0, "angle_from_the_leaving_atom": 110}, {"atoms": "B6–F9", "group": "F", "length_ang": 1.462, "bond_order": 0.65, "charge": -0.52, "hydrogen_bonds_accepted": 1, "angle_from_the_leaving_atom": 111}]}, {"point": "held point 1", "what": "No lower saddle was found for this part, in which B6–O5 breaks. In its place this is the structure relaxed with O5–B6 held apart, from which DFT falls to the bonded side when it's let go.", "force_left_on_that_bond_eV_per_ang": 0.06, "free_energy_at_25_C_kJ_per_mol": {"ωB97M-V": 63.0, "PBE0-D3(BJ)": 60.9, "r²SCAN-D4": 53.1, "LC-ωPBE-D3(BJ)": 70.9, "CCSD(T)": 65.0, "ωB97M-V in C-PCM": 62.7}, "energy_without_thermal_terms_by_ωB97M-V_kJ_per_mol": -1.5, "centre": "B6", "centre's_charge": 1.12, "centre's_neighbours": [{"atoms": "B6–O5", "group": "O(Si), which leaves", "length_ang": 3.098, "bond_order": 0.04, "charge": -1.07, "hydrogen_bonds_accepted": 2}, {"atoms": "B6–O7", "group": "OH", "length_ang": 1.334, "bond_order": 1.09, "charge": -0.75, "hydrogen_bonds_accepted": 1, "angle_from_the_leaving_atom": 90}, {"atoms": "B6–F8", "group": "F", "length_ang": 1.341, "bond_order": 0.85, "charge": -0.44, "hydrogen_bonds_accepted": 0, "angle_from_the_leaving_atom": 94}, {"atoms": "B6–F9", "group": "F", "length_ang": 1.342, "bond_order": 0.85, "charge": -0.44, "hydrogen_bonds_accepted": 0, "angle_from_the_leaving_atom": 88}]}, {"point": "the products' complex", "molecules": "SiH₄O₄ + BH₂O₂F₂⁻ + 2 H₂O", "free_energy_at_25_C_kJ_per_mol": {"ωB97M-V": -24.8, "PBE0-D3(BJ)": -25.4, "r²SCAN-D4": -30.3, "LC-ωPBE-D3(BJ)": -19.7, "CCSD(T)": -22.4, "ωB97M-V in C-PCM": -31.2}, "energy_without_thermal_terms_by_ωB97M-V_kJ_per_mol": -107.0, "centre": "B6", "centre's_charge": 1.02, "centre's_neighbours": [{"atoms": "B6–O5", "group": "OH(Si), which leaves", "length_ang": 3.459, "bond_order": 0, "charge": -0.92, "hydrogen_bonds_accepted": 1}, {"atoms": "B6–O7", "group": "OH", "length_ang": 1.452, "bond_order": 0.79, "charge": -0.78, "hydrogen_bonds_accepted": 1}, {"atoms": "B6–F8", "group": "F", "length_ang": 1.445, "bond_order": 0.67, "charge": -0.52, "hydrogen_bonds_accepted": 1}, {"atoms": "B6–F9", "group": "F", "length_ang": 1.431, "bond_order": 0.71, "charge": -0.53, "hydrogen_bonds_accepted": 0}, {"atoms": "B6–O12", "group": "OH", "length_ang": 1.453, "bond_order": 0.78, "charge": -0.78, "hydrogen_bonds_accepted": 1}]}], "barrier": {"at_25_C_kJ_per_mol": {"ωB97M-V": 97.8, "PBE0-D3(BJ)": 92.3, "r²SCAN-D4": 90.1, "LC-ωPBE-D3(BJ)": 98.7, "CCSD(T)": 97.8, "ωB97M-V in C-PCM": 104.3}, "range_over_the_methods_kJ_per_mol": 14.2, "that_range_as_percent_of_ωB97M-V's_barrier": 15, "by_ωB97M-V_it_runs": "from intermediate 1 to held point 1", "its_parts_by_ωB97M-V_kJ_per_mol": {"energy_in_a_vacuum": 101.4, "the_continuum": 11.9, "zero_point_energy": -10.1, "thermal_enthalpy": 2.7, "minus_T_times_entropy": -8.1}, "the_same_rise_by_the_structures'_B3LYP-D4_kJ_per_mol": 92.5}, "rates": [{"celsius": 25, "barrier_by_ωB97M-V_kJ_per_mol": 97.8, "log10_of_the_rate_per_second_with_1_mol_per_L_of_etchant": {"ωB97M-V": -4.3, "PBE0-D3(BJ)": -3.4, "r²SCAN-D4": -3.0, "LC-ωPBE-D3(BJ)": -4.5, "CCSD(T)": -4.3, "ωB97M-V in C-PCM": -5.5}, "log10_of_the_dilute_rate_constant_from_the_separate_reactants_by_ωB97M-V_L_per_mol_s": 1.7}, {"celsius": 80, "barrier_by_ωB97M-V_kJ_per_mol": 97.1, "log10_of_the_rate_per_second_with_1_mol_per_L_of_etchant": {"ωB97M-V": -1.5, "PBE0-D3(BJ)": -0.7, "r²SCAN-D4": -0.4, "LC-ωPBE-D3(BJ)": -1.6, "CCSD(T)": -1.5, "ωB97M-V in C-PCM": -2.5}}], "another_path": {"mechanism": "associative: the centre takes a new group, and the bond breaks afterwards", "points": ["the reactants' complex", "saddle 1", "intermediate 1", {"point": "saddle 2", "what": "Between the two ends of its descents, H13 moves from O1 to O10, H17 moves from O11 to O5 and H19 moves from O10 to O11.", "unstable_mode_per_cm": "592i", "that_mode_mostly_changes": ["O5–H17", "O11–H17"], "free_energy_at_25_C_kJ_per_mol": {"ωB97M-V": 43.0, "PBE0-D3(BJ)": 36.0, "r²SCAN-D4": 26.3, "LC-ωPBE-D3(BJ)": 43.7, "CCSD(T)": 51.1, "ωB97M-V in C-PCM": 44.0}, "energy_without_thermal_terms_by_ωB97M-V_kJ_per_mol": -29.7, "centre": "B6", "centre's_charge": 1.01, "centre's_neighbours": [{"atoms": "B6–O5", "group": "O(Si), which leaves", "length_ang": 1.498, "bond_order": 0.68, "charge": -0.84, "hydrogen_bonds_accepted": 1}, {"atoms": "B6–O7", "group": "OH", "length_ang": 1.44, "bond_order": 0.82, "charge": -0.78, "hydrogen_bonds_accepted": 1, "angle_from_the_leaving_atom": 113}, {"atoms": "B6–F8", "group": "F", "length_ang": 1.417, "bond_order": 0.71, "charge": -0.52, "hydrogen_bonds_accepted": 0, "angle_from_the_leaving_atom": 108}, {"atoms": "B6–F9", "group": "F", "length_ang": 1.428, "bond_order": 0.71, "charge": -0.53, "hydrogen_bonds_accepted": 0, "angle_from_the_leaving_atom": 107}], "other_changing_bonds": [{"atoms": "O1–H13", "length_ang": 1.517, "bond_order": 0.2}, {"atoms": "O5–H17", "length_ang": 1.235, "bond_order": 0.37}, {"atoms": "O10–H13", "length_ang": 1.032, "bond_order": 0.65}, {"atoms": "O10–H19", "length_ang": 1.525, "bond_order": 0.2}, {"atoms": "O11–H17", "length_ang": 1.184, "bond_order": 0.45}, {"atoms": "O11–H19", "length_ang": 1.033, "bond_order": 0.64}]}, {"point": "intermediate 2", "what": "an adduct", "molecules": "BSiH₄O₅F₂⁻ + 3 H₂O", "free_energy_at_25_C_kJ_per_mol": {"ωB97M-V": 42.8, "PBE0-D3(BJ)": 39.9, "r²SCAN-D4": 33.0, "LC-ωPBE-D3(BJ)": 46.8, "CCSD(T)": 47.3, "ωB97M-V in C-PCM": 39.9}, "energy_without_thermal_terms_by_ωB97M-V_kJ_per_mol": -37.1, "centre": "B6", "centre's_charge": 1.03, "centre's_neighbours": [{"atoms": "B6–O5", "group": "OH(Si), which leaves", "length_ang": 1.535, "bond_order": 0.61, "charge": -0.77, "hydrogen_bonds_accepted": 0}, {"atoms": "B6–O7", "group": "OH", "length_ang": 1.428, "bond_order": 0.84, "charge": -0.78, "hydrogen_bonds_accepted": 1, "angle_from_the_leaving_atom": 111}, {"atoms": "B6–F8", "group": "F", "length_ang": 1.406, "bond_order": 0.73, "charge": -0.51, "hydrogen_bonds_accepted": 0, "angle_from_the_leaving_atom": 107}, {"atoms": "B6–F9", "group": "F", "length_ang": 1.416, "bond_order": 0.72, "charge": -0.52, "hydrogen_bonds_accepted": 0, "angle_from_the_leaving_atom": 106}]}, {"point": "saddle 3", "what": "Between the two ends of its descents, B6–O5 breaks and H16 moves from O7 to O4.", "unstable_mode_per_cm": "160i", "that_mode_mostly_changes": ["O7–H16", "O4–H16"], "free_energy_at_25_C_kJ_per_mol": {"ωB97M-V": 67.1, "PBE0-D3(BJ)": 61.9, "r²SCAN-D4": 50.9, "LC-ωPBE-D3(BJ)": 71.1, "CCSD(T)": 75.8, "ωB97M-V in C-PCM": 64.6}, "energy_without_thermal_terms_by_ωB97M-V_kJ_per_mol": -8.4, "centre": "B6", "centre's_charge": 0.98, "centre's_neighbours": [{"atoms": "B6–O5", "group": "OH(Si), which leaves", "length_ang": 1.701, "bond_order": 0.45, "charge": -0.8, "hydrogen_bonds_accepted": 0}, {"atoms": "B6–O7", "group": "O", "length_ang": 1.363, "bond_order": 1.06, "charge": -0.93, "hydrogen_bonds_accepted": 2, "angle_from_the_leaving_atom": 109}, {"atoms": "B6–F8", "group": "F", "length_ang": 1.415, "bond_order": 0.72, "charge": -0.52, "hydrogen_bonds_accepted": 0, "angle_from_the_leaving_atom": 101}, {"atoms": "B6–F9", "group": "F", "length_ang": 1.419, "bond_order": 0.72, "charge": -0.52, "hydrogen_bonds_accepted": 0, "angle_from_the_leaving_atom": 101}], "other_changing_bonds": [{"atoms": "O4–H16", "length_ang": 1.088, "bond_order": 0.56}, {"atoms": "O7–H16", "length_ang": 1.393, "bond_order": 0.26}]}, "the products' complex"], "barrier_at_25_C_kJ_per_mol": {"ωB97M-V": 101.8, "PBE0-D3(BJ)": 93.3, "r²SCAN-D4": 87.9, "LC-ωPBE-D3(BJ)": 98.9, "CCSD(T)": 108.6, "ωB97M-V in C-PCM": 106.2}}, "net_reaction": {"about": "That bond's reaction with the neutral reagent, between separate molecules in the continuum with no explicit water, each at 1 mol/L but for water, which is pure. Against eight measured equilibria, ωB97M-V's net reactions are 28 kJ/mol (109%) too favourable for the four in which HF replaces a borate's OH, and 6 (47%) off on average for the rest. Against the NBS tables (Wagman et al., J. Phys. Chem. Ref. Data 11, Suppl. 2, 1982), ωB97M-V in SMD hydrates a lone HF 14 kJ/mol (43%) too weakly, and a water 4 kJ/mol (16%) too strongly, which by itself makes the side with HF too high.", "smiles": "F + OB(F)O[Si](O)(O)O >> OB(F)F + O[Si](O)(O)O", "free_energy_at_25_C_kJ_per_mol": {"ωB97M-V": -17.8, "PBE0-D3(BJ)": -17.0, "r²SCAN-D4": -20.1, "LC-ωPBE-D3(BJ)": -16.6, "CCSD(T)": -16.7, "ωB97M-V in C-PCM": -11.1}, "energy_without_thermal_terms_by_ωB97M-V_kJ_per_mol": -8.6}, "other_saddles_or_held_points": {"about": "These are the structures' own B3LYP-D4 energies, with no thermal terms, above the reactants' complex. None is on the paths above.", "list": [{"between": ["the reactants' complex", "an adduct"], "is_a_saddle": true, "energy_kJ_per_mol": 15.9, "changing_bonds_ang": ["B–O 2.31"]}, {"between": ["an adduct", "an adduct"], "is_a_saddle": true, "energy_kJ_per_mol": 31.6, "changing_bonds_ang": ["F–H 0.96", "O–H 1.99"]}, {"between": ["an adduct", "a side reaction's product"], "is_a_saddle": true, "energy_kJ_per_mol": 42.4, "changing_bonds_ang": ["O–B 2.11", "O–H 1.05", "F–H 1.40"]}, {"between": ["intermediate 1", "an adduct"], "is_a_saddle": true, "energy_kJ_per_mol": 77.9, "changing_bonds_ang": ["O–H 1.20", "O–H 1.46", "O–H 1.21", "O–H 1.03", "O–H 1.53", "O–H 1.06"]}, {"between": ["intermediate 2", "an adduct"], "is_a_saddle": true, "energy_kJ_per_mol": 78.4, "changing_bonds_ang": ["O–H 1.05", "O–H 1.20", "O–H 1.47", "O–H 1.22"]}]}, "starts_in_the_search": 8471, "doubts": ["Some of these results are doubtful; see the notes after them."], "series": ["B–OSi(OH)₃, with OH or F on the centre, in which what changes is the number of F groups on the centre", "B(OH)F–OSi(OH)₃ with each etchant"], "structures_ang": {"the separate cluster": ["O 2.214 0.221 0.915", "B 1.408 1.236 0.529", "F 1.891 2.487 0.670", "O 0.155 1.106 0.010", "Si -0.837 -0.156 -0.343", "O -2.262 -0.012 0.423", "O 0.053 -1.451 0.114", "O -1.266 -0.151 -1.909", "H 1.799 -0.653 0.785", "H -2.289 -0.008 1.391", "H -0.277 -2.356 0.008", "H -0.589 -0.264 -2.593"], "the reactants' complex": ["O -1.509 0.480 -1.141", "Si -0.476 -0.455 -1.972", "O 0.863 0.294 -2.510", "O -1.338 -0.970 -3.261", "O -0.002 -1.743 -1.068", "B 0.213 -2.279 0.158", "O 0.032 -1.699 1.357", "F 0.668 -3.562 0.174", "F -0.855 0.695 1.325", "O -2.830 0.991 3.070", "O 1.390 2.040 1.185", "O 2.774 0.665 -0.694", "H -1.310 0.631 -0.172", "H 1.607 0.431 -1.856", "H -0.866 -1.401 -3.988", "H -0.316 -0.758 1.350", "H -2.107 0.890 2.403", "H -3.621 1.182 2.545", "H 1.788 2.056 2.069", "H 0.531 1.554 1.293", "H 2.313 1.143 0.046", "H 3.050 -0.184 -0.315"], "saddle 1": ["O 1.943 3.047 0.921", "Si 0.775 1.974 0.520", "O -0.318 1.947 1.726", "O 0.193 2.499 -0.904", "O 1.434 0.490 0.284", "B 1.279 -0.826 0.607", "O 1.930 -1.823 -0.062", "F 0.770 -1.175 1.818", "F -0.750 -1.078 -0.379", "O -2.234 0.120 1.355", "O -0.767 0.510 -2.404", "O -1.003 -3.681 -0.521", "H 2.297 3.028 1.823", "H -1.079 1.306 1.643", "H -0.158 1.807 -1.532", "H 2.333 -1.519 -0.889", "H -3.011 0.478 0.901", "H -1.733 -0.396 0.660", "H -0.761 -0.176 -1.676", "H -0.131 0.193 -3.062", "H -0.113 -4.029 -0.364", "H -0.896 -2.696 -0.468"], "intermediate 1": ["O -1.173 -0.876 -0.816", "Si -0.199 -1.259 0.456", "O 0.491 -2.708 0.152", "O -1.071 -1.484 1.824", "O 0.894 -0.088 0.704", "B 1.616 0.869 -0.086", "O 0.871 2.112 -0.187", "F 2.905 1.095 0.494", "F 1.879 0.345 -1.425", "O 2.629 -2.308 -1.498", "O -2.542 0.804 2.192", "O -1.781 1.762 -0.291", "H -1.519 0.046 -0.799", "H 1.269 -2.687 -0.459", "H -1.651 -0.717 2.061", "H 1.321 2.766 -0.741", "H 2.484 -1.343 -1.585", "H 2.518 -2.660 -2.394", "H -3.499 0.650 2.208", "H -2.369 1.246 1.328", "H -0.821 2.027 -0.298", "H -2.252 2.407 -0.839"], "held point 1": ["O -0.753 -2.922 -1.404", "Si 0.118 -1.538 -1.106", "O 1.634 -1.902 -1.677", "O -0.593 -0.398 -2.082", "O 0.224 -1.088 0.407", "B 1.204 1.820 -0.018", "O 0.140 2.064 -0.784", "F 2.366 1.444 -0.573", "F 1.211 1.974 1.315", "O 2.443 -1.199 1.819", "O -2.087 2.315 0.506", "O -1.752 -0.041 1.719", "H -1.706 -2.884 -1.236", "H 1.700 -2.152 -2.610", "H -0.403 0.522 -1.818", "H -0.720 2.251 -0.276", "H 1.612 -1.151 1.255", "H 2.978 -0.446 1.532", "H -2.080 3.008 1.185", "H -2.040 1.450 1.006", "H -2.500 -0.651 1.646", "H -0.996 -0.476 1.195"], "the products' complex": ["O -0.563 -1.625 -1.258", "Si 0.119 -0.302 -1.919", "O -0.468 -0.249 -3.453", "O 1.744 -0.379 -2.051", "O -0.270 1.032 -1.042", "B -1.858 -0.154 1.793", "O -1.408 -1.421 1.245", "F -0.800 0.481 2.544", "F -2.936 -0.359 2.712", "O 1.352 1.597 1.159", "O 3.074 -0.332 0.305", "O -2.238 0.759 0.728", "H -0.857 -1.581 -0.305", "H -0.040 0.346 -4.085", "H 2.283 -0.372 -1.216", "H -1.112 -2.043 1.925", "H 0.867 1.550 0.306", "H 0.704 1.222 1.786", "H 2.532 0.382 0.730", "H 3.973 0.027 0.252", "H -1.059 0.966 -0.429", "H -3.038 0.456 0.273"], "saddle 2": ["O 2.320 -0.619 -0.176", "Si 1.008 -0.061 -0.836", "O 1.112 1.523 -1.261", "O 0.510 -0.841 -2.225", "O -0.303 -0.221 0.229", "B -1.775 -0.244 -0.053", "O -2.091 0.103 -1.414", "F -2.401 0.688 0.812", "F -2.244 -1.549 0.288", "O 2.606 -1.241 2.276", "O 0.152 -0.646 2.567", "O -1.292 2.643 -1.995", "H 2.541 -1.023 1.270", "H 0.286 1.992 -1.534", "H 0.568 -1.808 -2.217", "H -1.535 -0.397 -2.037", "H -0.077 -0.417 1.427", "H 2.767 -2.195 2.335", "H 1.150 -0.911 2.586", "H 0.059 0.176 3.077", "H -1.733 1.781 -1.787", "H -1.628 3.266 -1.333"], "intermediate 2": ["O 2.295 -0.704 -0.176", "Si 1.026 -0.102 -0.862", "O 1.148 1.477 -1.272", "O 0.464 -0.874 -2.220", "O -0.326 -0.215 0.216", "B -1.833 -0.243 -0.074", "O -2.108 0.136 -1.423", "F -2.434 0.668 0.813", "F -2.268 -1.554 0.238", "O 2.661 -1.283 2.318", "O 0.133 -0.561 2.673", "O -1.205 2.648 -2.019", "H 2.551 -1.089 1.325", "H 0.333 1.964 -1.556", "H 0.506 -1.842 -2.220", "H -1.585 -0.388 -2.054", "H -0.126 -0.339 1.235", "H 2.789 -2.241 2.384", "H 1.093 -0.844 2.688", "H 0.093 0.277 3.161", "H -1.690 1.813 -1.805", "H -1.518 3.296 -1.369"], "saddle 3": ["O -2.650 -1.841 -1.032", "Si -1.620 -0.943 -0.133", "O -0.759 -2.055 0.681", "O -2.360 0.208 0.714", "O -0.539 -0.074 -1.105", "B -0.457 1.625 -1.086", "O -0.864 2.070 0.137", "F 0.896 1.832 -1.443", "F -1.270 1.958 -2.200", "O 1.643 -1.029 1.387", "O 0.951 1.497 1.926", "O 1.758 -1.241 -1.334", "H -3.396 -1.390 -1.455", "H 0.115 -1.762 1.048", "H 2.198 -1.385 2.097", "H -1.793 1.124 0.562", "H 0.263 1.757 1.221", "H 1.450 -0.076 1.627", "H 1.678 2.128 1.817", "H 2.437 -0.697 -1.761", "H 1.953 -1.200 -0.367", "H 0.365 -0.506 -1.301"]}, "notes_on_the_results": {"doubts": ["The highest point of the climb is held point 1, and no saddle, so the barrier is only a rough one."]}, "run_times": ["search by a learned potential (OrbMol-v2) plus a model of solvation, 3 runs (10 to 22 atoms): 67 to 1,489 s each on 16 vCPUs (AMD EPYC, Intel Xeon).", "convergence of saddles, with the descents to their ends, by B3LYP-D4 in C-PCM water, in PySCF, 14 runs (22 atoms): 64 to 1,399 s each on 8 vCPUs (AMD EPYC, Intel Xeon).", "relaxation of the lowest candidates by B3LYP-D4 in C-PCM water, in PySCF, 4 runs (22 atoms): 317 to 423 s each on 8 vCPUs (Intel Xeon).", "vibrations by B3LYP-D4 in C-PCM water, in PySCF, 8 runs (22 atoms): 433 to 540 s each on 16 vCPUs (AMD EPYC, Intel Xeon).", "relaxation of the lowest candidates by B3LYP-D4 in C-PCM water, in PySCF, 5 runs (2 to 12 atoms): 12 to 188 s each on 4 vCPUs (AMD EPYC, Intel Xeon).", "vibrations by B3LYP-D4 in C-PCM water, in PySCF, 5 runs (2 to 12 atoms): 7 to 260 s each on 4 vCPUs (AMD EPYC, Intel Xeon).", "search by a learned potential (OrbMol-v2) plus a model of solvation, 3 runs (2 to 9 atoms): 11 to 208 s each on 4 vCPUs (AMD EPYC).", "def2-TZVPD single points in PySCF, in four functionals in SMD water, and in ωB97M-V also in C-PCM and a vacuum, 13 runs (2 to 22 atoms): 11 to 1,131 s each on 4 vCPUs (AMD EPYC, Intel Xeon)."]}